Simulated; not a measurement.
{"formula": "AgIrAsO6", "space_group": "P-31c", "property": "a calculation that gave no result", "of": {"calculation": "the electrons' response", "settings": {"functional": "hse06"}}, "method": {"name": "the electrons' response in HSE06, for the crystal as relaxed in r²SCAN", "program": "dft"}, "notes": ["The remaining notes are on the crystal's structure and ground state.", "Without a U, r²SCAN can turn an insulating oxide or halide with moments into a metal.", "The magnetic orders were compared without spin–orbit coupling, which is strong on Ir, and can change which is lowest.", "r²SCAN can give a metal moments that are too large, or that the real one lacks, and can choose the wrong order."], "caution": "The crystal's structure or ground state is in some doubt; see the notes after the results.", "structure": {"cell": {"a": 5.037, "c": 9.64}, "sites": [["Ag", "2b", 0, 0, 0], ["Ir", "2c", "1/3", "2/3", 0.25], ["As", "2d", "2/3", "1/3", 0.25], ["O", "12i", 0.0126, 0.3812, 0.6422]], "relaxed_in": "r²SCAN", "starting_structure": "a calculated one from the Alexandria database"}, "ground_state": {"method": "r²SCAN", "program": "dft", "energy_above_hull_meV_per_atom": 47, "magnetic_order": "antiferromagnetic"}, "notes_on_the_results": {"notes": ["It was stopped before it finished.", "The remaining notes are on the crystal's structure and ground state.", "In its magnetic order, a distortion strains the crystal by up to 1.1% and shifts atoms by up to 0.03 Å, which is averaged out in the structure that is given."]}, "run_times": {"this_calculation": ["HSE06 single point (36 atoms, 24 k-points, spin-polarised): 2.2 min on 16 vCPUs (Intel Xeon).", "HSE06 DFPT permittivity and Born charges with their ground state, unfinished (36 atoms, 24 k-points, spin-polarised): 10 h on 32 vCPUs (Intel Xeon).", "Together these used 321 vCPU-hours."]}}